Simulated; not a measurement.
{"formula": "CaCu5Ga7", "space_group": "Imm2", "property": "orbital make-up of the electronic states", "method": {"name": "r²SCAN, with Löwdin's projections of the states", "program": "our DFT code", "known_error": "In our tests on 61 crystals, our DFT code and VASP agreed within 0.05 eV on a centre and 1 point on a share nine times in ten, but another choice of orbitals often changes a share by 10 to 60% of itself, and typically moves a centre by 0.1 eV, or by 0.3 for an early metal's d and 0.7 for a metal's p."}, "notes": ["Our DFT code projects the states on free atoms' orbitals, made orthogonal by Löwdin's method, and our own script averages over energy, so counts and shares are approximate.", "A shell's centre is the mean energy of the middle 80% of its filled states, over all its element's atoms, and its marks are the means around their 10% and 90% points. Its count includes its share of the bonds, so a formally empty shell has one too.", "Energies are from the Fermi level, and states are counted down to −12 eV, or −17 for Ga 4s and Ga 4p. A shell may have gaps between its marks, so its centre is a mean and needn't be a level. Weight in a distant band can pull a mark far out, and the centre too.", "Densities of states are of both spins, and are converged to about 5%, except beside narrow peaks and in dips. Those at the Fermi level are averaged over about 0.1 eV, so beside a steep edge they take in its tail.", "The rest of the states lies in shells that aren't named, such as most elements' outer s, or in no orbital, as between the atoms. Most metals' empty p shells aren't projected on, so their neighbours' counts and shares take in part of that weight.", "The empty d shell of Ca is projected on for the shares, and not for the counts.", "The d shell of Ca is wide enough to take in part of the neighbours' states, so its weight at the Fermi level can be too high."], "values": {"filled_shells": {"Cu 3d": {"electrons_per_atom": 9.7, "centre_eV": -3.71, "lower_mark_eV": -4.9, "upper_mark_eV": -2.6}, "Ga 4s": {"electrons_per_atom": 1.2, "centre_eV": -6.63, "lower_mark_eV": -10.5, "upper_mark_eV": -1.6}, "Ga 4p": {"electrons_per_atom": 2.4, "centre_eV": -4.08, "lower_mark_eV": -8.9, "upper_mark_eV": -0.8}}, "states_at_the_fermi_level_per_eV_per_atom": 0.27, "mean_states_per_eV_per_atom_in_ranges_from_the_fermi_level": {"−1.5 to 0 eV": 0.31, "−0.3 to 0 eV": 0.26, "0 to 0.3 eV": 0.24, "0 to 1.5 eV": 0.25}, "shares_at_the_fermi_level_percent": {"Ga 4p": 50, "Ga 4s": 18, "Cu 3d": 13, "Ca 3d": 9, "the rest": 11}, "states_at_the_fermi_level_per_eV_per_atom_of_its_element": {"Ca 3d": 0.3, "Cu 3d": 0.09, "Ga 4s": 0.091, "Ga 4p": 0.25}}, "structure": {"cell": {"a": 5.156, "b": 8.723, "c": 8.571}, "sites": [["Ca", "2a", 0, 0, 0], ["Cu", "2b", 0, 0.5, 0.2705], ["Cu", "8e", 0.2474, 0.2512, 0.7493], ["Ga", "2a", 0, 0, 0.3527], ["Ga", "2a", 0, 0, 0.6546], ["Ga", "2b", 0, 0.5, 0.7322], ["Ga", "4d", 0, 0.2951, 0.4927], ["Ga", "4d", 0, 0.346, 0.0102]], "relaxed_in": "r²SCAN", "starting_structure": "a calculated one from the Alexandria database"}, "ground_state": {"method": "r²SCAN", "program": "our DFT code", "energy_above_hull_meV_per_atom": 19, "magnetic_order": "none"}, "notes_on_the_results": {"notes": ["Within 1.5 eV of the Fermi level the density of states, per eV and atom and averaged over about 0.1 eV, is highest (0.45) at the lower end of that range. Within 1.5 eV of the Fermi level it is lowest (0.22) at +0.30 eV."]}, "run_times": {"this_property": ["Our DFT code, r²SCAN single point with density of states, 2 runs (13 atoms, 8×8×8 k-mesh, 15×15×15 k-mesh for the density of states): 2.1 to 2.3 min each on 16 vCPUs (AMD EPYC).", "Of these, the runs added for the analysis of the shells (methods run: r²SCAN) used 37 vCPU-minutes.", "Of these, the runs added for the analysis of the Fermi level (methods run: r²SCAN) used 33 vCPU-minutes.", "A calculation may also rest on runs that weren't added for it."]}}